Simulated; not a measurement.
{"formula": "HgZnTe2", "space_group": "I-42d", "property": "relaxed structure and formation energy", "method": {"name": "r²SCAN+rVV10", "program": "dft", "known_error": "On compounds with a large volume per atom in our tests, it missed measured formation enthalpies by 0.06 eV per atom and volumes by 1.7% on average. Its competing phases and elements may have used any of our builds. Put on one zero, their energies agreed within 0.13 meV per atom in nine of ten, but about one magnetic run in fifty ended in another state."}, "notes": ["A learned potential took the relaxation's first steps, and DFT finished it. No distortion of lower symmetry was looked for, except any that an order of spins or orbitals brings, so the crystal may be unstable against one.", "The values with spin–orbit coupling rest on a further run, with no atom moved. All the others leave it out.", "The hull is built from a list of measured and predicted phases of these elements, in the same method. Most of those were relaxed by a learned potential and then loosely by DFT, which in a few left the potential's cell as it was.", "The formation energy is relative to solid Hg, hcp Zn and trigonal Te.", "Its two gaps alone don't show whether spin–orbit coupling has inverted the bands.", "Without spin–orbit coupling, a narrow gap in r²SCAN+rVV10 of a compound of Sb, Te, Hg or Tl can be too wide as well as too narrow.", "With spin–orbit coupling a gap in r²SCAN+rVV10 is usually too narrow, unless the bands are inverted, so it needn't be nearer the real one than the gap without."], "caution": "Some of these results are doubtful; see the notes after them.", "structure": {"cell": {"a": 6.312, "c": 12.513}, "sites": [["Hg", "4a", 0, 0, 0], ["Zn", "4b", 0, 0, 0.5], ["Te", "8d", 0.2757, 0.25, 0.125]], "relaxed_in": "r²SCAN+rVV10", "before_relaxation": {"source": "a calculated one from the Open Quantum Materials Database", "space_group": "I-42d", "cell": {"a": 6.419, "c": 12.724}, "sites": [["Hg", "4a", 0, 0, 0], ["Zn", "4b", 0, 0, 0.5], ["Te", "8d", 0.2757, 0.25, 0.125]]}}, "values": {"formation_energy_eV_per_atom": -0.345, "energy_above_hull_meV_per_atom": 3, "cohesive_energy_eV_per_atom": 2.2, "band_gap_eV": 0.59, "gap_is_direct": true, "least_direct_gap_eV": 0.59, "density_g_per_cm3": 6.94, "volume_Å3_per_atom": 31.15, "magnetic_order": "none", "formation_energy_with_spin_orbit_eV_per_atom": -0.349, "band_gap_with_spin_orbit_eV": 0.34, "least_direct_gap_with_spin_orbit_eV": 0.34, "dimensions_of_bonding": 3, "is_polar": false, "nearest_neighbours_Å": {"Zn–Te": 2.63, "Hg–Te": 2.82}, "neighbours": {"Hg": "4 Te at 2.82 Å [HgTe₄ tetrahedron]", "Zn": "4 Te at 2.63 Å [ZnTe₄ tetrahedron]", "Te": "2 Zn at 2.63 Å and 2 Hg at 2.82 Å"}, "lowest_mixture_of_other_formulas": [{"formula": "HgTe", "space_group": "F-43m", "share_of_atoms": 0.5, "formation_energy_eV_per_atom": -0.161, "structure_is_from": "the Materials Project"}, {"formula": "ZnTe", "space_group": "F-43m", "share_of_atoms": 0.5, "formation_energy_eV_per_atom": -0.534, "structure_is_from": "the Materials Project"}], "energy_above_that_mixture_meV_per_atom": 3}, "notes_on_the_results": {"notes": ["With a gap as narrow as this crystal's, r²SCAN+rVV10 can put the wrong valley lowest, as it does in Ge.", "Through its 4 Te, Hg shares corners with 4 Hg (Hg–Te–Hg 104°) and 8 Zn. Through its 4 Te, Zn shares corners with 8 Hg and 4 Zn (Zn–Te–Zn 115°).", "Another structure of this formula, one from the Materials Project in space group P-4m2, lies 8 meV per atom above the crystal.", "The relaxed crystal is itself among the listed phases, one built by analogy.", "No moments survive from a start with parallel spins.", "The band gap is direct, at Γ."]}, "run_times": {"relaxation_and_ground_state": ["The learned potential PET-MAD, first guess at the structure, which DFT may not use (8 atoms): 17 s on 4 vCPUs (Intel Xeon).", "r²SCAN+rVV10 single point, 4 runs (8 atoms): from 11 s (36 k-points, spin-polarised) to 17 s (6×6×6 k-mesh) on 4 vCPUs (AMD EPYC), summing to 53 s.", "r²SCAN+rVV10 relaxation (8 atoms, 75 k-points, 5 steps): 16 s on 4 vCPUs (AMD EPYC).", "r²SCAN+rVV10 single point with band energies, 2 runs (8 atoms, 5×5×5 k-mesh): 12 s (bands at 3 k-points) and 26 s (bands at 61 k-points) on 4 vCPUs (AMD EPYC).", "r²SCAN+rVV10+SOC single point with band energies, 2 runs (8 atoms, 75 k-points): 13 s (bands at 8 k-points) and 17 s (with a search for the band edges over many further k-points) on 16 vCPUs (AMD EPYC).", "Together these used 16 vCPU-minutes."]}}